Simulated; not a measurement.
{"formula": "NaNpI4", "space_group": "C2/m", "property": "band gap", "method": {"name": "HSE06, without phonons or spin–orbit coupling", "program": "dft", "known_error": "We have no test on such magnets, and in our tests on four magnetic dioxides of actinides HSE06 missed the measured gap by 0.3 eV on average."}, "notes": ["The least direct gap is taken within one spin.", "Spin–orbit coupling, which is left out, splits a partly filled f shell, and may change this gap markedly.", "Coordinates of k are in the reciprocal axes of the conventional cell.", "The remaining notes are on the crystal's structure and ground state.", "A partly filled 5f shell has several states in r²SCAN, and a calculation can end in one that is up to 0.1 eV per atom above the lowest, with another gap and another ranking of the magnetic orders.", "The ground state's moments on neptunium are the spins alone, without the orbital moments that spin–orbit coupling brings. The real moments on neptunium, and their order, may be quite different, or they may vanish.", "r²SCAN puts the filled 5f levels of neptunium too high and the empty ones too low, so the real gap may be much wider than r²SCAN's, as it was by 1.5 to 2 eV in our tests of three dioxides.", "r²SCAN+rVV10 can choose the wrong magnetic order, or give one to a crystal that really has none."], "caution": "Some of these results are doubtful; see the notes after them.", "structure": {"cell": {"a": 15.88, "b": 4.537, "c": 7.765, "beta": 118.83}, "sites": [["Na", "2a", 0, 0, 0], ["Np", "2d", 0, 0.5, 0.5], ["I", "4i", 0.1312, 0, 0.4734], ["I", "4i", 0.3752, 0, 0.0507]], "relaxed_in": "r²SCAN+rVV10", "starting_structure": "a calculated one from the Alexandria database"}, "values": {"band_gap_eV": 2.58, "gap_type": "indirect", "valence_top_at": "Γ", "conduction_bottom_at": "zone-boundary point k = (1, 0, 0)", "least_direct_gap_eV": 2.69, "least_direct_gap_at": "Γ", "band_gap_with_spin_orbit_eV": null}, "ground_state": {"method": "r²SCAN+rVV10", "program": "dft", "energy_above_hull_meV_per_atom": 43, "band_gap_eV": 1.62, "band_gap_with_spin_orbit_eV": 1.31, "magnetic_order": "ferromagnetic", "kind_of_order_is_decided_in_this_method": false}, "notes_on_the_results": {"notes": ["Both edges belong to the majority spin.", "HSE06's state is the lower of two that were found with the d or f orbitals filled differently, by 17 meV per atom.", "HSE06 with spin–orbit coupling isn't set up here for magnets. The change that the coupling makes in r²SCAN+rVV10 would leave a gap of 2.27 eV, but what it does to this partly filled shell there needn't hold in HSE06.", "The remaining notes are on the crystal's structure and ground state.", "The magnetic order is undecided, since the lowest states are too close to rank with confidence."]}, "run_times": {"this_property": ["HSE06 single point with band energies, 2 runs (6 atoms, 36 k-points, bands at 8 k-points, spin-polarised): 3.3 to 5.0 min each on 16 vCPUs (Intel Xeon).", "PBEsol+U single point, 2 runs (6 atoms, 16 k-points, spin-polarised): 11 s to 2.9 min each on 4 vCPUs (Intel Xeon).", "PBEsol+U search for the lowest filling of the orbitals (6 atoms, 16 k-points, spin-polarised, light settings): 2.8 min on 4 vCPUs (Intel Xeon).", "Together these used 2.6 vCPU-hours."]}}